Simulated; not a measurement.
{"formula": "CaTa2O6", "space_group": "Pnma", "property": "the electronic and static permittivities, Born charges and optical vibrations at Γ", "method": {"name": "the dielectric response, starting from the crystal as relaxed in PBE0", "program": "our DFT code", "run_in": "PBE0", "by_quantity": ["birefringence: PBE0, of the electrons alone, at long wavelengths; in size", "refractive index: PBE0, of the electrons alone, at long wavelengths"], "in_general": "Perturbation theory gives the electronic permittivity and, except in most magnets, the Born charges. Where it can't take the ground state's functional, another stands in. Harmonic vibrations give the ions' part. Against measurements, r²SCAN's electronic permittivity was typically 5% off (HSE06's 2%), at worst 31% high or 66% low, and the top frequency 3%. Across 120 crystals, r²SCAN's static permittivity was typically 4% off below 20, and 21% above. Our DFT code gives the electrons' response and force constants. A repeat uses VASP. Our own scripts take slopes where runs give only forces or Berry phases, impose symmetry and sum rules, find the modes, and apply Gonze and Lee's formulas.", "caveats": ["Our DFT code calculated the response to a field and the vibrations at Γ by perturbation theory in PBE0, for the relaxed crystal. The force constants come from a coarser k-mesh than usual, and are corrected by the change that r²SCAN shows between the two. The field's k-mesh was a little too coarse. So the response is corrected by two thirds of the change that r²SCAN shows from that mesh to a converged one, since HSE06's electronic permittivity changed by about that share in our tests."]}, "values": {"electronic_permittivity": 4.22, "static_permittivity": 40.5, "refractive_index": 2.055, "birefringence": 0.151, "lowest_optical_vibration_at_Γ_in_cm⁻¹": 48, "highest_vibration_at_Γ_without_the_longitudinal_shift_in_cm⁻¹": 923, "highest_vibration_at_Γ_with_the_longitudinal_shift_in_cm⁻¹": 923}, "structure": {"cell": {"a": 11.097, "b": 7.506, "c": 5.377}, "sites": [["Ca", "4c", 0.041, 0.25, 0.0421], ["Ta", "8d", 0.1409, 0.5052, 0.5372], ["O", "4c", 0.144, 0.25, 0.448], ["O", "4c", 0.3776, 0.25, 0.1589], ["O", "8d", 0.0232, 0.5395, 0.2719], ["O", "8d", 0.2135, 0.0595, 0.8666]], "relaxed_in": "PBE0", "starting_structure": "a measured one from the Crystallography Open Database"}, "notes_on_the_results": {"notes": ["Our DFT code calculated the response to a field and the vibrations at Γ by perturbation theory in PBE0, for the relaxed crystal. The force constants come from a coarser k-mesh than usual, and are corrected by the change that r²SCAN shows between the two. The field's k-mesh was a little too coarse. So the response is corrected by two thirds of the change that r²SCAN shows from that mesh to a converged one, since HSE06's electronic permittivity changed by about that share in our tests. Uncorrected, its mean is 4.18.", "Electronic permittivity ε∞, with the ions held: 4.32 along a, 4.48 along b and 3.86 along c, with a mean of 4.22. Well below the gap and above the vibrations, the mean gives a refractive index of 2.055, and the birefringence is 0.151.", "Born charges in e, as means over directions: Ca +2.59 (principal values +2.26, +2.40 and +3.12), Ta +6.85 (principal values +5.41, +7.34 and +7.81), O1 −2.89 (principal values −5.83, −1.59 and −1.26), O2 −2.87 (principal values −5.53, −1.75 and −1.32), O3 −2.53 (principal values −3.70, −2.23 and −1.68), O4 −2.74 (principal values −5.26, −1.76 and −1.19).", "Static permittivity, with the ions free and the cell held: 41.1 along a, 64.3 along b and 15.9 along c, with a mean of 40.5. Of the 36.2 that the ions add to the mean, 12.5 comes from the vibration at 124 cm⁻¹ (kinetic energy 60% Ta and 31% O), 5.93 from that at 207 cm⁻¹ (60% O and 35% Ca) and 5.58 from that at 204 cm⁻¹ (64% O and 29% Ca). The lowest vibration that adds 0.1 or more is at 109 cm⁻¹ (64% Ta, 22% O and 15% Ca), and adds 3.78. The polar vibrations' mean frequency, weighted by what each adds and taken over inverse squares, is 155 cm⁻¹.", "Optical vibrations at Γ, without the longitudinal shift, run from 48 to 923 cm⁻¹, and number 105. The lowest one's kinetic energy is 93% Ta, and the highest one's 99% O. With the field that a long polar wave brings, the polar vibrations reach 910 cm⁻¹ at most, so the highest frequency is still the 923 of one that isn't polar."]}, "run_times": {"this_calculation": ["Our DFT code, PBE0 DFPT Γ-point phonons with their ground state (36 atoms, 12 k-points): 24 min on 32 vCPUs (AMD EPYC).", "Our DFT code, r²SCAN DFPT Γ-point phonons with their ground state, 2 runs (36 atoms): 4.8 min (12 k-points) and 10 min (24 k-points) on 16 vCPUs (AMD EPYC).", "Our DFT code, PBE0 single point (36 atoms, 8 k-points): 70 s on 16 vCPUs (Intel Xeon).", "Our DFT code, PBE0 DFPT permittivity and Born charges with their ground state (36 atoms, 8 k-points): 11 min on 16 vCPUs (Intel Xeon).", "Our DFT code, r²SCAN DFPT permittivity and Born charges with their ground state, 2 runs (36 atoms): 66 s (8 k-points) and 4.3 min (24 k-points, 128-point k-mesh for the field's response in a reduced basis) on 16 vCPUs (AMD EPYC).", "Together these used 21 vCPU-hours."]}}